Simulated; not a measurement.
{"formula": "ScMg2Au2", "space_group": "Pmmn", "property": "orbital make-up of the electronic states", "method": {"name": "r²SCAN, with Löwdin's projections of the states", "program": "our DFT code", "known_error": "In our tests on 61 crystals, our DFT code and VASP agreed within 0.05 eV on a centre and 1 point on a share nine times in ten, but another choice of orbitals often changes a share by 10 to 60% of itself, and typically moves a centre by 0.1 eV, or by 0.3 for an early metal's d and 0.7 for a metal's p."}, "notes": ["Our DFT code projects the states on free atoms' orbitals, made orthogonal by Löwdin's method, and our own script averages over energy, so counts and shares are approximate.", "A shell's centre is the mean energy of the middle 80% of its filled states, over all its element's atoms, and its marks are the means around their 10% and 90% points. Its count includes its share of the bonds, so a formally empty shell has one too.", "Energies are from the Fermi level, and states are counted down to −12 eV, or −17 for Sc 3d. A shell may have gaps between its marks, so its centre is a mean and needn't be a level. Weight in a distant band can pull a mark far out, and the centre too.", "Densities of states are of both spins, and are converged to about 5%, except beside narrow peaks and in dips. Those at the Fermi level are averaged over about 0.1 eV, so beside a steep edge they take in its tail.", "The d shell of Sc is wide enough to take in part of the neighbours' states, so its weight in the filled states and at the Fermi level can be too high.", "These states are calculated without spin–orbit coupling, which would split Au 5d."], "caution": "Some of these results are doubtful; see the notes after them.", "values": {"filled_shells": {"Sc 3d": {"electrons_per_atom": 2.0, "centre_eV": -2.17, "lower_mark_eV": -5.7, "upper_mark_eV": -0.1}, "Au 5d": {"electrons_per_atom": 9.7, "centre_eV": -5.17, "lower_mark_eV": -5.9, "upper_mark_eV": -4.4}}, "states_at_the_fermi_level_per_eV_per_atom": 0.76, "mean_states_per_eV_per_atom_in_ranges_from_the_fermi_level": {"−1.5 to 0 eV": 0.42, "−0.3 to 0 eV": 0.65, "0 to 0.3 eV": 0.68, "0 to 1.5 eV": 0.53}, "shares_at_the_fermi_level_percent": {"Sc 3d": 42, "Au 5d": 4, "the rest": 55}, "states_at_the_fermi_level_per_eV_per_atom_of_its_element": {"Sc 3d": 1.59, "Au 5d": 0.067}}, "structure": {"origin_choice": 2, "cell": {"a": 4.584, "b": 4.615, "c": 9.845}, "sites": [["Sc", "2a", 0.25, 0.25, 0.173], ["Mg", "2a", 0.25, 0.25, 0.5079], ["Mg", "2a", 0.25, 0.25, 0.8266], ["Au", "2b", 0.25, 0.75, 0.0097], ["Au", "2b", 0.25, 0.75, 0.6643]], "relaxed_in": "r²SCAN", "starting_structure": "a calculated one from the Alexandria database"}, "ground_state": {"method": "r²SCAN", "program": "our DFT code", "energy_above_hull_meV_per_atom": 84, "magnetic_order": "none"}, "notes_on_the_results": {"notes": ["Within 1.5 eV of the Fermi level the density of states, per eV and atom and averaged over about 0.1 eV, is highest (0.83) at +1.20 eV. It stays above half of that from +0.98 to +1.48 eV. Within 1.5 eV of the Fermi level it is lowest (0.26) at −1.35 eV.", "The rest of the states lies in shells that aren't named, such as most elements' outer s, or in no orbital, as between the atoms. At the Fermi level it is so large that the named shells are a poor description. Most metals' empty p shells aren't projected on, so their neighbours' counts and shares take in part of that weight."]}, "run_times": {"this_property": ["Our DFT code, r²SCAN single point with density of states (10 atoms, 256 k-points, 1,372-point k-mesh for the density of states): 22 s on 16 vCPUs (AMD EPYC)."]}}